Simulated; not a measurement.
{"formula": "AlAs", "space_group": "F-43m", "property": "relaxed structure and ground state", "method": {"name": "r²SCAN", "program": "ABINIT 10.8.3", "in_general": "The crystal is relaxed with density functional theory in ABINIT, a plane-wave PAW code, using r²SCAN, a meta-GGA functional, with spin. DFT starts from a learned potential's guess (PET-MAD or PET-OMat) where that lies near the starting structure, and from the starting structure too where the guess goes far. A few collinear magnetic orders are tried wherever a moment survives, and the relaxation keeps the starting symmetry unless such an order lowers it. All this is at 0 K, for perfectly ordered crystals, without zero-point energy, spin–orbit coupling, a Hubbard U or long-range dispersion forces. ABINIT's PAW files are the JTH set, which was made with PBE."}, "structure": {"cell": {"a": 5.676}, "sites": [["Al", "4a", 0, 0, 0], ["As", "4c", 0.25, 0.25, 0.25]], "relaxed_in": "r²SCAN", "starting_structure": "a measured one from the Crystallography Open Database", "before_relaxation": {"space_group": "F-43m", "cell": {"a": 5.661}, "sites": [["Al", "4a", 0, 0, 0], ["As", "4c", 0.25, 0.25, 0.25]]}}, "values": {"volume_Å3_per_atom": 22.86, "density_g_per_cm3": 3.7, "formation_energy_eV_per_atom": -0.631, "band_gap_eV": 1.81, "least_direct_gap_eV": 2.6, "magnetic_order": "none"}, "measured": ["Measured at an unlisted temperature: a = 5.661 Å (Leszczynski et al., Crystal Research and Technology 27, 97, 1992; COD 1540257). The relaxed volume is 0.8% larger."], "notes_on_the_results": {"notes": ["Relaxed AlAs: space group F-43m, 2 atoms in the primitive cell, 22.86 Å³ per atom, 3.70 g/cm³", "Neighbours: Al has 4 As at 2.46 Å [AlAs₄ tetrahedron]. As has 4 Al at 2.46 Å.", "Formation energy: −0.631 eV per atom, from fcc Al (space group Fm-3m) and black As (space group Cmce, not its usual form).", "Magnetism: no moments survive from a start with parallel spins.", "Band gap (r²SCAN): 1.81 eV, indirect, from Γ to X. The least direct gap is 2.60 eV, at Γ."]}, "run_times": {"this_calculation": ["ABINIT, r²SCAN single point, 2 runs (2 atoms): 25 s (432 k-points) and 33 s (5×5×5 k-mesh, spin-polarised, light settings) on 16 vCPUs (AMD EPYC).", "The learned potential PET-OMat, finite-difference Hessian to precondition DFT's relaxation (2 atoms): 10 s on 4 vCPUs (AMD EPYC).", "ABINIT, r²SCAN relaxation (2 atoms, 5×5×5 k-mesh, 3 steps): 58 s on 16 vCPUs (AMD EPYC).", "ABINIT, r²SCAN single point with band energies (2 atoms, 6×6×6 k-mesh, bands at 85 k-points): 42 s on 16 vCPUs (AMD EPYC).", "Together these used 43 vCPU-minutes."]}}